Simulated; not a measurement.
{"formula": "MgZnS2", "space_group": "I-42d", "property": "lattice thermal conductivity", "of": {"temperature_K": 300}, "method": {"name": "the phonons' Boltzmann equation with three-phonon, four-phonon and isotope scattering, and wave-like tunnelling between branches, on forces from r²SCAN", "program": "The DFT code, phono3py 4.13 and FourPhonon 1.3, with our own scripts for the force constants", "known_error": "In our test of r²SCAN near 300 K on 44 crystals that are bonded in three dimensions, it lay typically 13% above single crystals' measured values and 50% above polycrystals', and one in ten was off by a factor of 2."}, "notes": ["Mg and Zn are ordered here on sites with like surroundings, over which a real sample may mix them at random. The conductivity is the ordered model's. Scattering by disorder is left out, so the disordered alloy's may be several times lower, above all where it mixes unlike masses.", "The conductivity is a mean over directions, for the perfect lattice as it is at 0 K, whether or not that survives to this temperature.", "The force constants were fitted to the forces in 140 randomly displaced supercells, with Born charges found by perturbation theory with r²SCAN.", "The strongest bonds set the cubic forces' share, which says little of a loosely held atom.", "The carriers' medians are weighted by the heat that each mode carries, and that of the free path needn't be the product of the other two. These medians follow whichever modes still carry the heat, so more scattering can raise them.", "Branches are counted from the lowest at each wavevector.", "The phonons' mesh has 1,210 wavevectors, and a listed mode's share of the heat is that of all its equivalent wavevectors together. The modes nearest Γ also stand for the longer waves that the mesh misses, so their shares, and those of the lowest frequencies, depend on the mesh.", "Tunnelling between branches is in the conductivity, and is left out of the shares of the heat and of the medians.", "Wavevectors q are in the reciprocal axes of the conventional cell.", "The remaining notes are on the crystal's structure and ground state.", "The gap in r²SCAN is typically 20 to 30% too narrow, by our tests."], "values": {"conductivity_W_per_m_K": 15, "conductivity_by_axis_W_per_m_K": {"a": 14, "b": 14, "c": 15}, "isotopically_pure_conductivity_W_per_m_K": 15, "conductivity_in_100_nm_grains_W_per_m_K": 6.1, "conductivity_by_axis_within_one_100_nm_grain_W_per_m_K": {"a": 6.0, "b": 6.0, "c": 6.2}, "frequency_below_which_heat_is_carried_in_100_nm_grains_cm-1": {"50%": 71, "90%": 158}, "percent_of_heat_by_the_lowest_three_branches_in_100_nm_grains": 63, "lattice_thermal_diffusivity_mm2_per_s": 8.5, "isochoric_heat_capacity_MJ_per_m3_K": 1.74, "heat_carriers": {"median_free_path_nm": 220, "median_speed_km_per_s": 3.0, "median_lifetime_ps": 54, "percent_of_heat_capacity_that_carries_half_the_heat": 0.6}, "frequency_below_which_heat_is_carried_cm-1": {"50%": 44, "90%": 121}, "percent_of_heat_by_frequency_cm-1": {"0 to 20": 12, "20 to 40": 34, "40 to 60": 19, "60 to 80": 15, "80 to 100": 5, "100 to 120": 4, "120 to 140": 4, "140 to 160": 2, "over 160": 4}, "percent_of_heat_by_branch": {"1": 33, "2": 30, "3": 20, "4": 2, "5": 2, "6": 2, "7 to 24": 11}, "modes_that_carry_the_most_heat": [{"branch": 3, "at": "q = (1/11, 0, 0)", "equivalent_wavevectors": 4, "frequency_cm-1": 30, "speed_km_per_s": 5.4, "lifetime_ps": 180, "percent_of_heat": 5.0}, {"branch": 1, "at": "q = (1/11, 0, 0)", "equivalent_wavevectors": 4, "frequency_cm-1": 17, "speed_km_per_s": 3.1, "lifetime_ps": 520, "percent_of_heat": 4.8}, {"branch": 2, "at": "q = (1/11, 0, 0)", "equivalent_wavevectors": 4, "frequency_cm-1": 19, "speed_km_per_s": 3.4, "lifetime_ps": 410, "percent_of_heat": 4.5}, {"branch": 2, "at": "q = (1/11, 0, 1/5)", "equivalent_wavevectors": 8, "frequency_cm-1": 31, "speed_km_per_s": 3.6, "lifetime_ps": 160, "percent_of_heat": 3.6}, {"branch": 3, "at": "q = (1/11, 0, 1/5)", "equivalent_wavevectors": 8, "frequency_cm-1": 48, "speed_km_per_s": 5.7, "lifetime_ps": 56, "percent_of_heat": 3.2}, {"branch": 2, "at": "q = (0, 0, 1/5)", "equivalent_wavevectors": 2, "frequency_cm-1": 21, "speed_km_per_s": 3.4, "lifetime_ps": 360, "percent_of_heat": 2.4}, {"branch": 1, "at": "q = (0, 0, 1/5)", "equivalent_wavevectors": 2, "frequency_cm-1": 21, "speed_km_per_s": 3.4, "lifetime_ps": 360, "percent_of_heat": 2.4}, {"branch": 2, "at": "q = (2/11, 1/11, 1/5)", "equivalent_wavevectors": 16, "frequency_cm-1": 39, "speed_km_per_s": 2.9, "lifetime_ps": 98, "percent_of_heat": 2.2}], "heat_capacity_weighted_anharmonic_linewidth_percent_of_frequency": 1.0, "cubic_forces_at_classical_thermal_displacements_percent_of_harmonic": 21, "four_phonon_percent_of_heat_carrying_phonons_scattering": 9, "tunnelling_percent_of_conductivity": 1}, "structure": {"cell": {"a": 5.538, "c": 11.008}, "sites": [["Mg", "4a", 0, 0, 0], ["Zn", "4b", 0, 0, 0.5], ["S", "8d", 0.2652, 0.25, 0.125]], "relaxed_in": "r²SCAN", "starting_structure": "a calculated one from the Alexandria database"}, "ground_state": {"method": "r²SCAN", "program": "dft", "energy_above_hull_meV_per_atom": 27, "magnetic_order": "none"}, "notes_on_the_results": {"notes": ["The conductivity would be 10% higher without four-phonon scattering, and unchanged in the relaxation-time approximation.", "Our own correction for the longest sound waves, which phono3py's mesh samples poorly, gives 15% of the conductivity.", "The grains' walls are taken to scatter every phonon. The conductivity in grains includes 0.20 W/(m K) of tunnelling, which was calculated again with the walls' scattering added to the modes' widths. The values by axis within one grain include tunnelling.", "By the fitted force constants, the lowest optical mode at Γ is 103 cm⁻¹, moving the atoms mostly perpendicular to c, with 70% of its kinetic energy on Zn and 20% on S; and the lowest mode of the waves that double the cell, at q = (1/2, 0, 1/2), is 72 cm⁻¹, with 69% of its kinetic energy on Zn and 28% on S. A mode can be low because its atoms are heavy, so these shares needn't show which atom is held most loosely.", "A separate calculation of its harmonic spectrum, by frozen waves, found no imaginary mode at its own wavevectors."]}, "run_times": {"this_property": ["Drawing of randomly displaced supercells: 1 s on 4 vCPUs (Intel Xeon).", "r²SCAN single point, 64 runs: from 7 s (24 atoms, 32 k-points) to 23 s (40 atoms, 24 k-points) on 16 vCPUs (AMD EPYC), summing to 12 min.", "r²SCAN single point, 80 runs: from 10 s (24 atoms, 12 k-points) to 23 s (40 atoms, 2×2×2 k-mesh) on 4 vCPUs (AMD EPYC), summing to 23 min.", "r²SCAN DFPT permittivity and Born charges with their ground state (8 atoms, 75 k-points, further k-points of its own for the field's response): 20 s on 4 vCPUs (AMD EPYC).", "phono3py and FourPhonon, phonon Boltzmann transport with three-phonon scattering and randomly sampled four-phonon processes, after a fit of force constants to given forces (8 atoms, 1,210 three-phonon q-points): 3.8 min on 16 vCPUs (AMD EPYC).", "Together these used 5.7 vCPU-hours."]}}